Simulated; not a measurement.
{"formula": "AgPO3", "space_group": "P2_1/c", "property": "point defect", "of": {"defect": "F on O's site", "site": ["O", "4e", 0.3842, 0.7256, 0.0565]}, "method": {"name": "r²SCAN supercell at one k-point, searched from several starting structures in PBEsol, corrected for its size, and set against HSE06's band edges", "program": "VASP 6.6.1, with our DFT code for the band edges and the permittivity, and pydefect 0.10.1 for the correction"}, "notes": ["Charges from +1 to −1 were calculated, in a supercell of 80 atoms whose images lie 10.4 Å apart. There, at one mean-value k-point, away from Γ, VASP relaxed twelve defect structures with PBEsol, and then, with r²SCAN, the best at each charge that the defect held. A relaxation stops, often at its first step in the second functional, once it is predicted to gain under 4 meV more in the first or 8 meV in the second, and that gain is counted. One that runs out of steps may have up to 50 meV left. The size correction (after Kumagai and Oba) uses a static permittivity of 7.1 to 10.5 by axis. Of three sites it is on the one that is lowest at a charge of +1, by 0.00 and 1.33 eV in PBEsol. Its other charges were started only there, and on another site its levels may differ.", "The remaining notes are on the crystal's structure and ground state.", "A crystal with this formula and space group has been made, but this one began from another, predicted structure, and needn't have the same arrangement of atoms.", "r²SCAN puts Cu's and Ag's filled d levels too high, so such a compound's gap is typically 0.8 to 1.5 eV too narrow, and can close."], "caution": "Some of these results are doubtful; see the notes after them.", "structure": {"cell": {"a": 5.825, "b": 4.278, "c": 11.272, "beta": 109.72}, "sites": [["Ag", "4e", 0.1685, 0.139, 0.4222], ["P", "4e", 0.3563, 0.6277, 0.6709], ["O", "4e", 0.1174, 0.4928, 0.6679], ["O", "4e", 0.4335, 0.6309, 0.2868], ["O", "4e", 0.3842, 0.7256, 0.0565]], "relaxed_in": "r²SCAN", "starting_structure": "a calculated one from the Alexandria database"}, "values": {"host_band_gap_eV": 3.82, "stable_charges": [1, -1], "transition_levels": [{"charges": "+1/-1", "above_valence_band_eV": 2.83, "below_conduction_band_eV": 0.99}], "formation_energy_with_fermi_level_at_valence_band_top_eV": {"+1": -0.88, "-1": 4.79}, "formation_energy_with_fermi_level_in_mid_gap_eV": 1.03, "growth_for_these_energies": {"favours_the_defect": "most", "chemical_potentials_from_elements_at_0_K_eV": {"F": -3.01, "O": -2.11}, "in_equilibrium_with": ["elemental Ag", "solid P₂O₅ from the Materials Project", "solid Ag₂P₂O₅F₂ (structure by analogy)"]}}, "ground_state": {"method": "r²SCAN", "program": "our DFT code", "energy_above_hull_meV_per_atom": 14, "magnetic_order": "none"}, "notes_on_the_results": {"notes": ["Aligned by the mean electrostatic potential, HSE06's valence-band top lies 0.89 eV below r²SCAN's, and its conduction-band bottom 0.42 eV above r²SCAN's, whose gap is 2.51 eV with the supercell's settings. Unless it is said below, a deep level stays put while those edges move, so its depth changes by that edge's shift.", "The level (+1/−1) takes more than one electron at once (negative U), and there the charge 0 lies 0.12 eV higher with its electron self-trapped (and its self-interaction taken out).", "At a charge of +1, it has 1 P at 1.55 Å, where O had 1 P at 1.49 Å. At a charge of −1, it has 2 Ag at 2.22 to 2.34 Å, 1 P at 2.27 Å and 2 O at 2.47 to 2.68 Å, where O had 1 P at 1.49 Å, 1 Ag at 2.24 Å and 1 O at 2.45 Å, and lies 0.3 Å off the site, and one O atom has moved 1.0 Å away from the defect's site.", "The following capture's numbers are only for information, and aren't settled, since one of its two states is never stable. At a charge of 0 the defect can capture a hole from the valence-band top, which frees 2.95 eV. The atoms then move, by 9.9 amu^½ Å in mass-weighted distance, and give 1.23 eV to phonons, so the emission peaks at 1.72 eV. Of that relaxation, 0.40 eV is the correction for the cell's size, mostly for the ions' polarisation beyond it. The motion and its forces are only those within the cell. By the forces that set off that motion, the phonons' mean energy is 43 meV, and so the Huang–Rhys factor is 28. That makes the band 0.54 eV wide at half its height in the cold, and 0.66 eV at 300 K. The two states' parabolas cross 0.60 eV up, which is the classical barrier to capture without light. Any error in HSE06's gap passes into these energies. This capture is at the level (+1/0), 2.95 eV above the valence-band top and 0.87 eV below the conduction-band bottom. That isn't among the levels above, since the state at a charge of 0 misses being stable by 0.12 eV where it comes nearest. In that state the electron traps itself. It is shared by two Ag, which close from 3.77 to 2.74 Å and hold 35% and 31% of its orbital.", "With the Fermi level at the valence-band top, the formation energy is 2.07 eV at a charge of 0. By these runs that charge is never stable.", "F₂ and O₂ are taken as no richer than at 1000 K and 1 bar, and all else is at 0 K. With the Fermi level less than 0.88 eV above the valence-band top its energy is below zero, so it would form until it had pushed the Fermi level back.", "Only the nearest neighbours are listed, so longer bonds may be left out. HSE06 often makes so wide a gap too narrow, by a few tenths of an eV or, in the widest, by over 2 eV, so levels may lie further from one edge or both than is given, and one just inside the true gap may be missed. The edges' error also passes into the formation energies of charged states, and of those with a shallow or localised carrier.", "The remaining notes are on the crystal's structure and ground state.", "The crystal's relaxation moved far from the starting structure.", "The crystal lies 14 meV per atom above another structure of this formula, a measured one (COD 2229539) in space group P2_1/c too but with its atoms arranged differently."], "on_the_method": {"known_error": "Twenty donors' levels were 0.15 eV from measured ones on average, but the seven deeper than 0.1 eV were 0.4 off and the worst 1.4; formation energies were 0.5 eV off for Schottky and Frenkel pairs, nearly all in halides, and a like calculation of neutral oxygen vacancies was 0.8 eV off."}}, "run_times": {"this_property": ["Our DFT code, r²SCAN single point (20 atoms, 36 k-points): 13 s on 4 vCPUs (Intel Xeon).", "Our DFT code, r²SCAN single point (20 atoms, 150 k-points): 10 s on 16 vCPUs (Intel Xeon).", "Our DFT code, HSE06 single point (20 atoms, 40 k-points): 70 s on 16 vCPUs (Intel Xeon).", "Our DFT code, r²SCAN single point with band energies (20 atoms, 80 k-points, bands at 4 k-points): 25 s on 4 vCPUs (Intel Xeon).", "Our DFT code, r²SCAN DFPT Γ-point phonons, permittivity and Born charges with their ground state (20 atoms, 60 k-points, further k-points of its own for the field's response): 87 s on 16 vCPUs (Intel Xeon).", "pydefect, finite-size charge corrections, 14 runs: 1 to 3 s each on 4 vCPUs (AMD EPYC), summing to 25 s.", "Its runs, timed or not, include those on the perfect crystal, and any on an element, but not those behind its hull of competing phases."]}}